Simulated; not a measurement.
{"conductor": "Rh (fcc)", "grain_boundary": "asymmetric 35.4° boundary (1 -4 1)/(-11 -4 5) (Σ27)", "guest": "C", "series": ["One C atom in each repeat of the asymmetric 35.4° boundary (1 -4 1)/(-11 -4 5) (Σ27) of Rh (fcc)"], "method_of_the_energies": "Plane-wave PAW DFT in our DFT code, at 0 K, without vibrations or spin–orbit coupling. The periodic cell has 224 atoms, and two boundaries about 17 Å apart, which an inversion makes alike. r²SCAN relaxed its atoms (to 0.015 eV/Å, on a coarser mesh, and without the program's test for saddles) and its third vector. The energies are single points on a mesh of 22 k-points in the whole zone, in a single layer along the normal, with a Gaussian smearing of 0.15 eV extrapolated to none, and with the search for lower electronic states on. Those in PBEsol and RPBE are on r²SCAN's structures, scaled evenly to each method's own bulk volume. The plane waves fade out smoothly around 540 eV in r²SCAN, 510 eV in PBEsol and 510 eV in RPBE. The segregation energy is the cost of moving the guest to the boundary from the perfect crystal, so a negative one favours the boundary. In the perfect crystal the guest has the lowest of 3 forms that r²SCAN relaxed, in holes that a learned potential proposed or in an atom's place. That cell is fixed, and has 144 sites and 72 k-points. Any of the host's atoms that are gained or lost count at the bulk's energy. The clean boundary has the same cutoffs and k-points.", "method_of_the_resistance": "Landauer transmission at zero bias between two semi-infinite perfect crystals, from plane-wave PAW DFT in our DFT code, in r²SCAN, PBEsol and LAK (the meta-GGA of Lebeda, Aschebrock and Kümmel), all on one structure. The junction's potential comes from a slab of 313 atoms, with about 15 Å or more of each crystal, k-points that span 38 Å or more, a Gaussian smearing of 0.1 eV and no search for lower electronic states. Each crystal's potential comes from a bulk run of its own. The plane waves fade out smoothly around 540 eV in r²SCAN, 510 eV in PBEsol and 570 eV in LAK. The conductance per area, G, is averaged over the electrons' energies at 300 K, with the atoms at rest, and is summed over 50 inequivalent k-points in r²SCAN, on a fixed mesh of 12×8. With G₁ and G₂ the perfect crystals' ballistic conductances, the specific resistance is 1/G − (1/G₁ + 1/G₂)/2, a formula that takes the arriving electrons' directions to be randomised. 1 fΩ m² is 10⁻¹⁵ Ω m². The junction is one boundary of the periodic cell, cut midway to the next on each side, and not relaxed again. The program's second, refined self-consistent run was left out.", "structure_found_by": "The clean boundary is the lowest that r²SCAN relaxed after a search on learned potentials. The learned potential PET-MAD relaxed one C atom in each of 166 of the boundary's holes, which gave 129 unlike sites that lie within 4 Å of its plane and beside a disturbed atom. This series takes that potential's three lowest, and others spread evenly over its ranks. This one was number 16 from the lowest, and r²SCAN relaxed it, with no annealing. The guests repeat with the cell.", "tests": "For three lone O and C atoms at such boundaries in Ru and Cu, finer meshes at the boundary changed the segregation energy by at most 0.025 eV (2.5%). A finer sum over k-points, with 15 Å of each crystal in place of 11, changed the added resistance by at most 3% of itself. Thicker grains weren't tested with a guest. Without one, grains about 1.7 times as thick changed the resistance by 7% in MoSi2, by 4% in Cu and by under 2% in seven other conductors. On 15 ordered grain boundaries in 11 conductors, 25 Å of each crystal in the slab changed the resistance by at most 0.5%. As a second code, SIESTA with TBtrans repeated 21 of our smaller general boundaries and faults in PBEsol, on the same structures and by the same formula. Of those, 9 had guests, and all were drawn at random. Our DFT code's whole resistance differed from SIESTA's by a median 0.9%, and by at most 19%.", "lab_check": "We found no usable measurement of what a known amount of an impurity adds to a boundary's resistance. On elemental metals' clean boundaries this method missed its lab check, as in earlier studies, since real polycrystals resisted up to several times as much. These energies haven't been compared with measurements.", "geometry": {"chosen": "At random, from the boundaries with unlike planes on the two sides that fit a small periodic cell, are turned by over 15° and lie over 10° from a symmetric one, leaving out those near Σ3 to Σ11. It stands for a general boundary, but isn't a draw from a real film's.", "lower grain": {"plane": "(1 -4 1)", "along_x": "[1 0 -1]"}, "upper grain": {"plane": "(-11 -4 5)", "along_x": "[1 -4 -1]"}, "disorientation_deg": 35.4, "that_smallest_equivalent_rotation's_axis_from_the_boundary's_normal_deg": 18, "sigma": 27, "largest_strain_of_either_grain_in_the_plane_percent": 0.0, "r²SCAN_lattice_constants_A": [3.801, 3.801, 3.801]}, "guests_per_nm2": 1.09, "segregation_energy_eV": {"r²SCAN": -0.71, "PBEsol": -0.64, "RPBE": -0.53}, "second_code": {"about": "The segregation energy in eV, from r²SCAN single points without spin in both programs, on the same structures and the same coarser k-points. VASP's cutoff is 600 eV.", "our DFT code": -0.708, "VASP": -0.702, "difference_percent": -0.8}, "resistance": {"r²SCAN": {"specific_resistance_fOhm_m2": 0.469, "conductance_per_fOhm_m2": 1.119, "perfect_crystal's_ballistic_conductance_per_fOhm_m2": {"lower grain": 2.36, "upper grain": 2.35}, "percent_of_channels_reflected": {"lower grain": 52.6, "upper grain": 52.3}, "percent_that_must_reflect_for_want_of_a_channel_at_the_same_wavevector_of_this_cell": {"lower grain": 5.0, "upper grain": 4.0}, "change_in_the_resistance_on_every_other_k_point_percent": 0.5}, "PBEsol": {"specific_resistance_fOhm_m2": 0.478, "conductance_per_fOhm_m2": 1.103, "perfect_crystal's_ballistic_conductance_per_fOhm_m2": {"lower grain": 2.35, "upper grain": 2.33}, "percent_of_channels_reflected": {"lower grain": 53.0, "upper grain": 52.6}, "percent_that_must_reflect_for_want_of_a_channel_at_the_same_wavevector_of_this_cell": {"lower grain": 5.0, "upper grain": 4.0}, "change_in_the_resistance_on_every_other_k_point_percent": 0.5}, "LAK": {"specific_resistance_fOhm_m2": 0.456, "conductance_per_fOhm_m2": 1.141, "perfect_crystal's_ballistic_conductance_per_fOhm_m2": {"lower grain": 2.39, "upper grain": 2.37}, "percent_of_channels_reflected": {"lower grain": 52.3, "upper grain": 51.8}, "percent_that_must_reflect_for_want_of_a_channel_at_the_same_wavevector_of_this_cell": {"lower grain": 6.0, "upper grain": 5.0}, "change_in_the_resistance_on_every_other_k_point_percent": 0.4}}, "its_range_across_methods_as_percent_of_their_mean": 4.7, "resistivity_that_one_such_boundary_across_a_line_every_10_nm_would_add_uOhm_cm": {"r²SCAN": 4.69, "PBEsol": 4.78, "LAK": 4.56}, "the_clean_boundary": {"r²SCAN_energy_J_m2": 1.65, "specific_resistance_fOhm_m2": {"r²SCAN": 0.445, "PBEsol": 0.456, "LAK": 0.432}}, "added_resistance": {"fOhm_m2": {"r²SCAN": 0.023, "PBEsol": 0.023, "LAK": 0.024}, "as_percent_of_the_clean": {"r²SCAN": 5.3, "PBEsol": 5.0, "LAK": 5.5}, "agreement": "Every method has the resistance rise.", "fOhm_m2_on_every_other_k_point": {"r²SCAN": 0.023, "PBEsol": 0.023, "LAK": 0.024}}, "the_boundary": {"about": "In r²SCAN, against the perfect crystal with as many atoms. An atom is disturbed if its dozen or so nearest neighbours lie, as a root mean square, over 0.27 Å from their places on either side. Those counts, the distances and the holes are of the host's atoms alone. A guest's neighbours reach to 1.25 times its shortest bond to another element, allowing for the atoms' sizes.", "guests": [{"height_over_the_boundary's_plane_A": -0.7, "neighbours_A": [["Rh", 1.9], ["Rh", 1.96], ["Rh", 1.98], ["Rh", 1.99]], "Voronoi_volume_A3": 10.3, "Bader_charge_e": -0.45}], "the_guest_in_the_bulk": {"sort": "an added atom", "neighbours_A": [["Rh", 2.0], ["Rh", 2.0], ["Rh", 2.0], ["Rh", 2.0], ["Rh", 2.0], ["Rh", 2.0]], "Voronoi_volume_A3": 8.0, "Bader_charge_e": -0.59}, "farthest_that_a_host_atom_moved_A": 0.76, "with_the_guests": {"repeat's_area_A2": 91.9, "excess_volume_A3_per_A2": 0.4, "disturbed_atoms_per_nm2": 37.0, "thickness_of_their_layer_A": 5.8, "change_in_pairs_within_3.24_A_per_nm2": {"Rh–Rh": -23.9}, "shortest_distances_A": {"Rh–Rh": {"here": 2.45, "in_the_bulk": 2.69}}, "roomiest_hole's_distance_to_its_atoms_A": {"here": 2.12, "in_the_bulk": 1.9}}, "clean": {"repeat's_area_A2": 91.9, "excess_volume_A3_per_A2": 0.34, "disturbed_atoms_per_nm2": 39.2, "thickness_of_their_layer_A": 6.5, "change_in_pairs_within_3.24_A_per_nm2": {"Rh–Rh": -22.8}, "shortest_distances_A": {"Rh–Rh": {"here": 2.44, "in_the_bulk": 2.69}}, "roomiest_hole's_distance_to_its_atoms_A": {"here": 2.11, "in_the_bulk": 1.9}}}, "structure": {"repeat_in_the_plane_A": [[8.0623, 0.0, 0.0], [2.6874, 11.4019, 0.0]], "lower_crystal": {"fills_the_heights_below_A": -0.224, "vectors_A": [[-2.6874, 0.0, 0.0], [0.0, -11.4019, 0.0], [1.3437, -4.4341, 0.4479]], "atoms_A": [["Rh", 1.344, 5.701, 0.0]]}, "atoms_between_A": [["Rh", 4.031, 5.688, -0.017], ["Rh", 1.344, 5.701, 0.0], ["Rh", 6.719, 5.714, 0.017], ["Rh", 8.055, 1.274, 0.452], ["Rh", 5.367, 1.268, 0.457], ["Rh", 2.687, 1.284, 0.492], ["Rh", 6.716, 8.228, 0.851], ["Rh", 4.03, 8.215, 0.862], ["Rh", 9.403, 8.229, 0.882], ["Rh", 8.085, 3.801, 1.356], ["Rh", 2.693, 3.811, 1.378], ["Rh", 5.381, 3.805, 1.38], ["Rh", 4.027, 10.767, 1.769], ["Rh", 6.724, 10.761, 1.769], ["Rh", 9.391, 10.779, 1.773], ["Rh", 2.68, 6.325, 2.24], ["Rh", 8.064, 6.331, 2.243], ["Rh", 5.369, 6.329, 2.244], ["Rh", 6.709, 1.914, 2.705], ["Rh", 1.341, 1.905, 2.709], ["Rh", 4.03, 1.901, 2.736], ["Rh", 5.383, 8.849, 3.077], ["Rh", 8.032, 8.857, 3.085], ["Rh", 2.677, 8.853, 3.09], ["Rh", 6.768, 4.405, 3.584], ["Rh", 4.032, 4.418, 3.616], ["Rh", 1.373, 4.436, 3.623], ["Rh", 10.724, 11.383, 3.991], ["Rh", 2.703, 0.004, 3.998], ["Rh", 5.358, 0.02, 4.024], ["Rh", 6.751, 6.994, 4.464], ["Rh", 3.968, 6.964, 4.48], ["Rh", 9.422, 6.98, 4.518], ["Rh", 8.044, 2.512, 4.966], ["Rh", 5.416, 2.561, 5.044], ["Rh", 2.732, 2.538, 5.059], ["Rh", 4.047, 9.483, 5.24], ["Rh", 9.323, 9.479, 5.265], ["Rh", 6.699, 9.534, 5.367], ["Rh", 5.426, 5.135, 5.663], ["Rh", 8.099, 5.102, 5.804], ["Rh", 2.708, 5.149, 6.081], ["Rh", 1.352, 0.558, 6.12], ["Rh", 6.729, 0.592, 6.26], ["Rh", 4.08, 0.648, 6.389], ["Rh", 5.314, 7.675, 6.588], ["Rh", 8.031, 7.61, 6.731], ["C", 2.964, 3.338, 6.836], ["Rh", 2.623, 9.811, 7.274], ["Rh", 1.094, 2.906, 7.35], ["Rh", 8.085, 10.076, 7.588], ["Rh", 6.739, 4.163, 7.68], ["Rh", 5.52, 10.08, 7.715], ["Rh", 2.44, 7.28, 7.793], ["Rh", 4.592, 5.656, 7.947], ["Rh", 4.389, 2.949, 8.038], ["Rh", 6.86, 1.74, 8.474], ["Rh", 1.031, 0.347, 8.54], ["Rh", 2.389, 4.71, 8.802], ["Rh", 8.215, 6.158, 8.838], ["Rh", 6.004, 7.67, 9.045], ["Rh", 4.578, 0.621, 9.316], ["Rh", 3.748, 9.09, 9.357], ["Rh", 9.598, 10.67, 9.496], ["Rh", 2.426, 2.177, 9.685], ["Rh", 8.233, 3.648, 9.787], ["Rh", 6.017, 5.131, 9.997], ["Rh", 3.742, 6.624, 10.158], ["Rh", 9.549, 8.058, 10.197], ["Rh", 7.341, 9.566, 10.294], ["Rh", 5.122, 11.039, 10.56], ["Rh", 8.194, 1.172, 10.766], ["Rh", 5.927, 2.589, 10.794], ["Rh", 3.774, 4.075, 10.996], ["Rh", 1.5, 5.55, 11.128], ["Rh", 7.346, 7.046, 11.264], ["Rh", 5.135, 8.513, 11.483], ["Rh", 2.858, 9.992, 11.646], ["Rh", 5.964, 0.087, 11.771], ["Rh", 3.759, 1.538, 11.888], ["Rh", 1.516, 3.03, 12.053], ["Rh", 7.331, 4.489, 12.192], ["Rh", 5.108, 5.98, 12.354], ["Rh", 2.842, 7.458, 12.501], ["Rh", 8.66, 8.93, 12.601], ["Rh", 6.448, 10.418, 12.786], ["Rh", 1.514, 0.496, 12.941], ["Rh", 7.32, 1.982, 13.114], ["Rh", 5.089, 3.447, 13.23], ["Rh", 2.858, 4.928, 13.378], ["Rh", 8.673, 6.396, 13.524], ["Rh", 6.455, 7.876, 13.692], ["Rh", 4.207, 9.355, 13.842], ["Rh", 10.012, 10.837, 13.979], ["Rh", 5.092, 0.918, 14.147], ["Rh", 2.861, 2.389, 14.281], ["Rh", 8.682, 3.865, 14.433], ["Rh", 6.441, 5.343, 14.583], ["Rh", 4.193, 6.831, 14.725], ["Rh", 10.006, 8.304, 14.87], ["Rh", 7.79, 9.779, 15.037], ["Rh", 5.548, 11.251, 15.171], ["Rh", 0.612, 1.336, 15.319], ["Rh", 6.436, 2.818, 15.495], ["Rh", 4.197, 4.295, 15.626], ["Rh", 1.959, 5.768, 15.763], ["Rh", 7.786, 7.246, 15.935], ["Rh", 5.545, 8.721, 16.073], ["Rh", 3.295, 10.202, 16.212], ["Rh", 6.44, 0.285, 16.39], ["Rh", 4.197, 1.76, 16.526], ["Rh", 1.957, 3.233, 16.667], ["Rh", 7.787, 4.714, 16.827], ["Rh", 5.543, 6.192, 16.971]], "upper_crystal": {"fills_the_heights_above_A": 17.045, "vectors_A": [[8.0623, 0.0, 0.0], [2.6874, 11.4019, 0.0], [-2.2395, 1.478, 0.1493]], "atoms_A": [["Rh", 5.543, 6.192, 16.971]]}}, "run_times": ["relaxations of the guest in the boundary's holes, on the learned potential PET-MAD (224 atoms): 795 s on 32 vCPUs (AMD EPYC).", "r²SCAN relaxation of the boundary with its guest, in our DFT code (224 atoms): 196 s on 32 vCPUs (AMD EPYC).", "r²SCAN single points of the grains' perfect crystals, in our DFT code (1 atoms): 13 s on 16 vCPUs (AMD EPYC 9755).", "r²SCAN relaxation of the clean boundary, in our DFT code (222 atoms): 232 s on 32 vCPUs (Intel Xeon).", "relaxations of the guest in the perfect crystal's holes, on the learned potential PET-MAD (145 atoms): 53 s on 32 vCPUs (Intel Xeon).", "r²SCAN relaxation of the guest in the perfect crystal, in our DFT code, 3 runs (144 to 145 atoms): 11 to 31 s each on one H200.", "r²SCAN single point of the perfect supercell, in our DFT code, 2 runs (144 atoms): 12 to 71 s each on one H200.", "r²SCAN single point of the guest in the perfect crystal, in our DFT code (145 atoms): 90 s on one H200.", "PBEsol relaxation of the bulk, in our DFT code (1 atoms): 6 s on 16 vCPUs (AMD EPYC).", "PBEsol single point of the guest in the perfect crystal, in our DFT code (145 atoms): 71 s on one H200.", "PBEsol single point of the perfect supercell, in our DFT code (144 atoms): 40 s on one H200.", "RPBE relaxation of the bulk, in our DFT code (1 atoms): 6 s on 16 vCPUs (AMD EPYC).", "RPBE single point of the guest in the perfect crystal, in our DFT code (145 atoms): 49 s on one H200.", "RPBE single point of the perfect supercell, in our DFT code (144 atoms): 49 s on one H200.", "r²SCAN single point of the bicrystal with its guests, in our DFT code (224 atoms): 106 s on one H100.", "r²SCAN single points of the grains' perfect crystals, in our DFT code (1 atoms): 19 s on one H100.", "PBEsol single point of the bicrystal with its guests, in our DFT code (224 atoms): 54 s on one H100.", "PBEsol single points of the grains' perfect crystals, in our DFT code (1 atoms): 16 s on one H100.", "RPBE single point of the bicrystal with its guests, in our DFT code (224 atoms): 57 s on one H100.", "RPBE single points of the grains' perfect crystals, in our DFT code (1 atoms): 16 s on one H100.", "r²SCAN single point of the bicrystal, in our DFT code (222 atoms): 110 s on one H100.", "PBEsol single point of the bicrystal, in our DFT code (222 atoms): 60 s on one H100.", "RPBE single point of the bicrystal, in our DFT code (222 atoms): 52 s on one H100.", "r²SCAN transmission in our DFT code, 2 runs (312 to 313 atoms): 290 to 294 s each on one H100.", "PBEsol transmission in our DFT code, 2 runs (312 to 313 atoms): 257 to 271 s each on one H100.", "LAK transmission in our DFT code, 2 runs (312 to 313 atoms): 324 to 326 s each on one H100.", "r²SCAN relaxation of the boundary with its guests taken out again, in our DFT code (222 atoms): 21 s on one H100."]}